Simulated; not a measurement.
{"series": "Sc(Me-amd)2* → Sc(Me-amd)* + Me-amd* (Me-amd is N,N'-dimethylacetamidinate, C4H9N2), on the clean faces of conductors", "what_changes": "the face", "about": "These values are gathered from the members' own records, and the series may have further members that aren't given here. A pair of members is compared in the methods that have both. The methods disagree on it if two put it in opposite orders, each by more than any stated margin, and it's otherwise too close to tell if one is within that margin. Signs are counted likewise. A percentage is null where the mean size is within the margin. Agreement between methods doesn't show that they're right.", "quantities": [{"quantity": "the reaction's energy, in eV", "methods_and_checks": ["Plane-wave PAW DFT. rev-vdW-DF2 made the structures and vibrations, from starts that learned potentials proposed, and r²SCAN+rVV10, optB88-vdW and RPBE are single points on those structures. optB88-vdW is close kin to rev-vdW-DF2, so their agreement shows little, and RPBE has no dispersion, so it binds large fragments too weakly. A star marks what is adsorbed. Each fragment is alone in its cell on a clean face, where a film that grows is crowded and rough. Energies are electronic, with no zero-point energy unless they say so. Against 9 binding energies of H, O and small molecules on Ru, Rh and Ir, derived from measurements, the mean absolute error was 0.33 eV (29% of the mean size) in rev-vdW-DF2, 0.49 (43%) in r²SCAN+rVV10, 0.33 (29%) in optB88-vdW and 0.29 (25%) in RPBE. In rev-vdW-DF2, all of them were too strong. RPBE's error is mostly that of NH₃ and two alkanes, which it binds too weakly or not at all. In rev-vdW-DF2, 7 differences between them of over 0.2 eV (0.61 on average) were 25% off, and 100% had the right sign. So rev-vdW-DF2 missed our pass mark (0.2 eV and 25%, with differences under 50% off and 85% right in sign). Trends between faces are barely tested. No measured case had a halogen, a precursor or a large ligand, or was on Mo or a compound. In all 26 whole reactions that were checked against tabulated enthalpies (of metal halides, carbonyls and RuO₄), all four methods put the way from the gaseous precursor to the film too far uphill, by a mean 1.6 to 1.9 eV a molecule (47% to 57% of the mean size). Their spread doesn't show this error, and how it's shared among the steps is unknown."], "members": [{"member": "Al₃Sc(111)", "rev-vdW-DF2": 0.57, "r²SCAN+rVV10": 0.53, "optB88-vdW": 0.62, "RPBE": 0.97}, {"member": "ScSi(010)", "rev-vdW-DF2": 1.28, "r²SCAN+rVV10": 1.16, "optB88-vdW": 1.29, "RPBE": 0.85}], "agreement": {"margin": 0.05, "all methods but RPBE": {"on_each_member's_sign": {"agree": 2, "disagree": 0}, "on_each_pair's_order": {"agree": 1, "disagree": 0}}, "all methods": {"on_each_member's_sign": {"agree": 2, "disagree": 0}, "on_each_pair's_order": {"agree": 0, "disagree": 1}}, "r²SCAN+rVV10 against rev-vdW-DF2": {"on_each_member's_sign": {"agree": 2, "disagree": 0}, "on_each_pair's_order": {"agree": 1, "disagree": 0}, "mean_difference": -0.08, "mean_absolute_difference_as_percent_of_the_mean_size": 8.6, "mean_absolute_difference_in_changes_between_members_as_percent_of_their_mean_size": 11.3}, "optB88-vdW against rev-vdW-DF2": {"on_each_member's_sign": {"agree": 2, "disagree": 0}, "on_each_pair's_order": {"agree": 1, "disagree": 0}, "mean_difference": 0.03, "mean_absolute_difference_as_percent_of_the_mean_size": 3.2, "mean_absolute_difference_in_changes_between_members_as_percent_of_their_mean_size": 5.6}, "RPBE against rev-vdW-DF2": {"on_each_member's_sign": {"agree": 2, "disagree": 0}, "on_each_pair's_order": {"agree": 0, "disagree": 1}, "mean_difference": -0.015, "mean_absolute_difference_as_percent_of_the_mean_size": 44.9, "mean_absolute_difference_in_changes_between_members_as_percent_of_their_mean_size": 116.9}}}, {"quantity": "the barrier, as the rise from the reactants to the highest of them, the top and the products, in eV", "methods_and_checks": ["Plane-wave PAW DFT. rev-vdW-DF2 made the structures and vibrations, from starts that learned potentials proposed, and r²SCAN+rVV10, optB88-vdW and RPBE are single points on those structures. optB88-vdW is close kin to rev-vdW-DF2, so their agreement shows little, and RPBE has no dispersion, so it binds large fragments too weakly. A star marks what is adsorbed. Each fragment is alone in its cell on a clean face, where a film that grows is crowded and rough. Energies are electronic, with no zero-point energy unless they say so. Against 15 barriers of small molecules on Ru, Rh, Ir and NiAl, derived from measurements (three are those of functionals that match molecular beams, one of them RPBE), the mean absolute error was 0.41 eV (46% of the mean size) in rev-vdW-DF2, 0.50 (55%) in r²SCAN+rVV10, 0.35 (39%) in optB88-vdW and 0.16 (18%) in RPBE. On average rev-vdW-DF2 put the 7 from the gas 0.56 eV (77%) too low, the 5 splittings on the surface 0.29 eV (31%) too low and the 3 recombinations 0.28 eV (22%) too high. In rev-vdW-DF2, 29 differences between them of over 0.2 eV (0.87 on average) were 58% off, and 86% had the right sign. So rev-vdW-DF2 missed our pass mark (0.2 eV and 25%, with differences under 50% off and 85% right in sign). RPBE met it. Trends between faces are barely tested. No measured case had a halogen, a precursor or a large ligand, or was on Mo or a silicide. In all 26 whole reactions that were checked against tabulated enthalpies (of metal halides, carbonyls and RuO₄), all four methods put the way from the gaseous precursor to the film too far uphill, by a mean 1.6 to 1.9 eV a molecule (47% to 57% of the mean size). Their spread doesn't show this error, and how it's shared among the steps is unknown."], "members": [{"member": "Al₃Sc(111)", "rev-vdW-DF2": 1.08, "r²SCAN+rVV10": 1.12, "optB88-vdW": 1.11, "RPBE": 1.19}, {"member": "ScSi(010)", "note": "The saddle's mode hardly changes the reacting Sc–N distance, so it's mainly another motion, such as a turn, a slide or an approach to the slab. On a rigid slab the saddle has no imaginary mode, so its lowest one is left out of the rates. ", "rev-vdW-DF2": 2.51, "r²SCAN+rVV10": 2.84, "optB88-vdW": 2.53, "RPBE": 2.55}], "agreement": {"margin": 0.05, "all methods but RPBE": {"on_each_member's_sign": {"agree": 2, "disagree": 0}, "on_each_pair's_order": {"agree": 1, "disagree": 0}}, "all methods": {"on_each_member's_sign": {"agree": 2, "disagree": 0}, "on_each_pair's_order": {"agree": 1, "disagree": 0}}, "r²SCAN+rVV10 against rev-vdW-DF2": {"on_each_member's_sign": {"agree": 2, "disagree": 0}, "on_each_pair's_order": {"agree": 1, "disagree": 0}, "mean_difference": 0.185, "mean_absolute_difference_as_percent_of_the_mean_size": 10.3, "mean_absolute_difference_in_changes_between_members_as_percent_of_their_mean_size": 20.3}, "optB88-vdW against rev-vdW-DF2": {"on_each_member's_sign": {"agree": 2, "disagree": 0}, "on_each_pair's_order": {"agree": 1, "disagree": 0}, "mean_difference": 0.025, "mean_absolute_difference_as_percent_of_the_mean_size": 1.4, "mean_absolute_difference_in_changes_between_members_as_percent_of_their_mean_size": 0.7}, "RPBE against rev-vdW-DF2": {"on_each_member's_sign": {"agree": 2, "disagree": 0}, "on_each_pair's_order": {"agree": 1, "disagree": 0}, "mean_difference": 0.075, "mean_absolute_difference_as_percent_of_the_mean_size": 4.2, "mean_absolute_difference_in_changes_between_members_as_percent_of_their_mean_size": 4.9}}}]}